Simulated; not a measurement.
{"formula": "Ac2HgOsO8", "space_group": "C2/m", "property": "band gap", "method": {"name": "HSE06, without phonons or spin–orbit coupling, but for the values that name the coupling", "program": "dft", "known_error": "In our tests on 13 compounds of Ru, Rh or Os without moments, to which it gave under 2.3 eV, HSE06's gap was always wider than the measured one, by 0.35 eV on average."}, "notes": ["The change that spin–orbit coupling makes to the gap is from HSE06 made self-consistent with it.", "Coordinates of k are in the reciprocal axes of the conventional cell."], "values": {"band_gap_eV": 1.98, "gap_type": "indirect", "valence_top_at": "Γ", "conduction_bottom_at": "zone-boundary point k = (0.5, 0.5, −0.5)", "least_direct_gap_eV": 2.11, "least_direct_gap_at": "zone-boundary point k = (0, 1, 0.5)", "band_gap_with_spin_orbit_eV": 1.92, "least_direct_gap_with_spin_orbit_eV": 2.0}, "structure": {"cell": {"a": 6.649, "b": 7.22, "c": 8.046, "beta": 95.13}, "sites": [["Hg", "2a", 0, 0, 0], ["Ac", "4i", 0.4452, 0, 0.7474], ["Os", "2c", 0, 0, 0.5], ["O", "4i", 0.2644, 0, 0.4513], ["O", "4i", 0.297, 0, 0.0192], ["O", "8j", 0.0656, 0.1769, 0.6635]], "relaxed_in": "r²SCAN", "starting_structure": "a calculated one from the Alexandria database"}, "ground_state": {"method": "r²SCAN", "program": "dft", "energy_above_hull_meV_per_atom": 0, "band_gap_eV": 1.2, "band_gap_with_spin_orbit_eV": 1.14, "magnetic_order": "none"}, "run_times": {"this_property": ["HSE06 single point with band energies (12 atoms, 96 k-points, bands at 4 k-points): 25 s on 32 vCPUs (AMD EPYC).", "HSE06 single point with band energies (12 atoms, 18 k-points, bands at 1 k-point): 12 s on 16 vCPUs (Intel Xeon).", "HSE06+SOC single point with band energies (12 atoms, 18 k-points, bands at 1 k-point): 3.2 min on 32 vCPUs (Intel Xeon).", "Together these used 2.0 vCPU-hours."]}}